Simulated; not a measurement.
{"series": "A molecule breaks one of a surface atom's bonds (the etchant: HF; the proton's relay: none; the surface: β-Si₃N₄(0001) with 6.0 NH₂ and 6.0 NH per nm²; the site: 1; the bond: to *N (a back bond); the atom's bonds to the solid: 3)", "what_changes": "the atom's end groups", "about": "These values are gathered from the members' own records, and the series may have further members that aren't given here. A pair of members is compared in the methods that have both. The methods disagree on it if two put it in opposite orders, each by more than any stated margin, and it's otherwise too close to tell if one is within that margin. Signs are counted likewise. A percentage is null where the mean size is within the margin. Agreement between methods doesn't show that they're right.", "quantities": [{"quantity": "the barrier from the lowest earlier minimum on the surface to the saddle, in eV", "methods_and_checks": ["Plane-wave PAW DFT on slabs in the DFT code, with no zero-point terms. A learned potential proposed the structures, r²SCAN+rVV10 converged them, and any other method is a single point on those. Where 17 saddles from the same search were set against experiments, mostly for small molecules on silicon and metals, r²SCAN+rVV10's energy from the gas was off by 0.38 eV on average (70% of their mean size), and too low in 16. Against seven measured activation energies of eliminations from silanes, halodisilanes and germanes in the gas, r²SCAN+rVV10 with zero-point terms was off by 0.18 eV on average (8%), and missed our mark on the changes between like reactions (0.28 eV off, or about 100% of their mean size). On those molecules ωB97M-V (7%) and CCSD(T) (5%) met our marks. The highest step of one atom's removal didn't predict the measured activation energies of eight whole etches of Si and SiO₂, and missed our mark. Three of those, all by halogens or their atoms, had a stage for which no path to a stable product was found, and the other five were off by 0.8 eV on average (about 80%). RPBE has no dispersion term, so can put a state that dispersion binds, as it does a large adsorbed molecule, far too high. The methods' agreement is therefore also counted without it. A value “on a cluster” is a hybrid's on the slab, corrected to the named method on a cluster that is cut from it, and so isn't independent of that hybrid's."], "members": [{"member": "(NH₂)", "note": "Its own record lists a doubt.", "r²SCAN+rVV10": 1.88, "CCSD(T) on a cluster": 1.93, "HSE06-D3(BJ)": 2.03, "rev-vdW-DF2": 1.86, "RPBE": 2.31, "ωB97M-V": 1.84}, {"member": "F", "note": "Its own record lists a doubt.", "r²SCAN+rVV10": 1.31, "CCSD(T) on a cluster": 1.34, "HSE06-D3(BJ)": 1.41, "rev-vdW-DF2": 1.32, "RPBE": 1.44, "ωB97M-V": 1.26}], "agreement": {"margin": 0.03, "all methods but CCSD(T) on a cluster and RPBE": {"on_each_member's_sign": {"agree": 2, "disagree": 0}, "on_each_pair's_order": {"agree": 1, "disagree": 0}}, "all methods": {"on_each_member's_sign": {"agree": 2, "disagree": 0}, "on_each_pair's_order": {"agree": 1, "disagree": 0}}, "HSE06-D3(BJ) against r²SCAN+rVV10": {"on_each_member's_sign": {"agree": 2, "disagree": 0}, "on_each_pair's_order": {"agree": 1, "disagree": 0}, "mean_difference": 0.125, "mean_absolute_difference_as_percent_of_the_mean_size": 7.8, "mean_absolute_difference_in_changes_between_members_as_percent_of_their_mean_size": 8.8}, "rev-vdW-DF2 against r²SCAN+rVV10": {"on_each_member's_sign": {"agree": 2, "disagree": 0}, "on_each_pair's_order": {"agree": 1, "disagree": 0}, "mean_difference": -0.005, "mean_absolute_difference_as_percent_of_the_mean_size": 0.9, "mean_absolute_difference_in_changes_between_members_as_percent_of_their_mean_size": 5.3}, "ωB97M-V against r²SCAN+rVV10": {"on_each_member's_sign": {"agree": 2, "disagree": 0}, "on_each_pair's_order": {"agree": 1, "disagree": 0}, "mean_difference": -0.045, "mean_absolute_difference_as_percent_of_the_mean_size": 2.8, "mean_absolute_difference_in_changes_between_members_as_percent_of_their_mean_size": 1.8}, "CCSD(T) on a cluster against r²SCAN+rVV10": {"on_each_member's_sign": {"agree": 2, "disagree": 0}, "on_each_pair's_order": {"agree": 1, "disagree": 0}, "mean_difference": 0.04, "mean_absolute_difference_as_percent_of_the_mean_size": 2.5, "mean_absolute_difference_in_changes_between_members_as_percent_of_their_mean_size": 3.5}, "RPBE against r²SCAN+rVV10": {"on_each_member's_sign": {"agree": 2, "disagree": 0}, "on_each_pair's_order": {"agree": 1, "disagree": 0}, "mean_difference": 0.28, "mean_absolute_difference_as_percent_of_the_mean_size": 17.6, "mean_absolute_difference_in_changes_between_members_as_percent_of_their_mean_size": 52.6}}}, {"quantity": "the largest rise on the whole way from the reactants to the products, any desorption included, in eV", "methods_and_checks": ["Plane-wave PAW DFT on slabs in the DFT code, with no zero-point terms. A learned potential proposed the structures, r²SCAN+rVV10 converged them, and any other method is a single point on those. Where 17 saddles from the same search were set against experiments, mostly for small molecules on silicon and metals, r²SCAN+rVV10's energy from the gas was off by 0.38 eV on average (70% of their mean size), and too low in 16. Against seven measured activation energies of eliminations from silanes, halodisilanes and germanes in the gas, r²SCAN+rVV10 with zero-point terms was off by 0.18 eV on average (8%), and missed our mark on the changes between like reactions (0.28 eV off, or about 100% of their mean size). On those molecules ωB97M-V (7%) and CCSD(T) (5%) met our marks. The highest step of one atom's removal didn't predict the measured activation energies of eight whole etches of Si and SiO₂, and missed our mark. Three of those, all by halogens or their atoms, had a stage for which no path to a stable product was found, and the other five were off by 0.8 eV on average (about 80%). RPBE has no dispersion term, so can put a state that dispersion binds, as it does a large adsorbed molecule, far too high. The methods' agreement is therefore also counted without it. A value “on a cluster” is a hybrid's on the slab, corrected to the named method on a cluster that is cut from it, and so isn't independent of that hybrid's."], "members": [{"member": "(NH₂)", "note": "Its own record lists a doubt.", "r²SCAN+rVV10": 1.88, "CCSD(T) on a cluster": 1.93, "HSE06-D3(BJ)": 2.03, "rev-vdW-DF2": 1.86, "RPBE": 2.31, "ωB97M-V": 1.84}, {"member": "F", "note": "Its own record lists a doubt.", "r²SCAN+rVV10": 1.31, "CCSD(T) on a cluster": 1.34, "HSE06-D3(BJ)": 1.41, "rev-vdW-DF2": 1.32, "RPBE": 1.44, "ωB97M-V": 1.26}], "agreement": {"margin": 0.03, "all methods but CCSD(T) on a cluster and RPBE": {"on_each_member's_sign": {"agree": 2, "disagree": 0}, "on_each_pair's_order": {"agree": 1, "disagree": 0}}, "all methods": {"on_each_member's_sign": {"agree": 2, "disagree": 0}, "on_each_pair's_order": {"agree": 1, "disagree": 0}}, "HSE06-D3(BJ) against r²SCAN+rVV10": {"on_each_member's_sign": {"agree": 2, "disagree": 0}, "on_each_pair's_order": {"agree": 1, "disagree": 0}, "mean_difference": 0.125, "mean_absolute_difference_as_percent_of_the_mean_size": 7.8, "mean_absolute_difference_in_changes_between_members_as_percent_of_their_mean_size": 8.8}, "rev-vdW-DF2 against r²SCAN+rVV10": {"on_each_member's_sign": {"agree": 2, "disagree": 0}, "on_each_pair's_order": {"agree": 1, "disagree": 0}, "mean_difference": -0.005, "mean_absolute_difference_as_percent_of_the_mean_size": 0.9, "mean_absolute_difference_in_changes_between_members_as_percent_of_their_mean_size": 5.3}, "ωB97M-V against r²SCAN+rVV10": {"on_each_member's_sign": {"agree": 2, "disagree": 0}, "on_each_pair's_order": {"agree": 1, "disagree": 0}, "mean_difference": -0.045, "mean_absolute_difference_as_percent_of_the_mean_size": 2.8, "mean_absolute_difference_in_changes_between_members_as_percent_of_their_mean_size": 1.8}, "CCSD(T) on a cluster against r²SCAN+rVV10": {"on_each_member's_sign": {"agree": 2, "disagree": 0}, "on_each_pair's_order": {"agree": 1, "disagree": 0}, "mean_difference": 0.04, "mean_absolute_difference_as_percent_of_the_mean_size": 2.5, "mean_absolute_difference_in_changes_between_members_as_percent_of_their_mean_size": 3.5}, "RPBE against r²SCAN+rVV10": {"on_each_member's_sign": {"agree": 2, "disagree": 0}, "on_each_pair's_order": {"agree": 1, "disagree": 0}, "mean_difference": 0.28, "mean_absolute_difference_as_percent_of_the_mean_size": 17.6, "mean_absolute_difference_in_changes_between_members_as_percent_of_their_mean_size": 52.6}}}, {"quantity": "the saddle's energy from the gas, in eV", "methods_and_checks": ["Plane-wave PAW DFT on slabs in the DFT code, with no zero-point terms. A learned potential proposed the structures, r²SCAN+rVV10 converged them, and any other method is a single point on those. Where 17 saddles from the same search were set against experiments, mostly for small molecules on silicon and metals, r²SCAN+rVV10's energy from the gas was off by 0.38 eV on average (70% of their mean size), and too low in 16. Against seven measured activation energies of eliminations from silanes, halodisilanes and germanes in the gas, r²SCAN+rVV10 with zero-point terms was off by 0.18 eV on average (8%), and missed our mark on the changes between like reactions (0.28 eV off, or about 100% of their mean size). On those molecules ωB97M-V (7%) and CCSD(T) (5%) met our marks. The highest step of one atom's removal didn't predict the measured activation energies of eight whole etches of Si and SiO₂, and missed our mark. Three of those, all by halogens or their atoms, had a stage for which no path to a stable product was found, and the other five were off by 0.8 eV on average (about 80%). RPBE has no dispersion term, so can put a state that dispersion binds, as it does a large adsorbed molecule, far too high. The methods' agreement is therefore also counted without it. A value “on a cluster” is a hybrid's on the slab, corrected to the named method on a cluster that is cut from it, and so isn't independent of that hybrid's."], "members": [{"member": "(NH₂)", "note": "Its own record lists a doubt.", "r²SCAN+rVV10": 1.09, "CCSD(T) on a cluster": 1.3, "HSE06-D3(BJ)": 1.31, "rev-vdW-DF2": 1.12, "RPBE": 1.81, "ωB97M-V": 1.16}, {"member": "F", "note": "Its own record lists a doubt.", "r²SCAN+rVV10": 0.5, "CCSD(T) on a cluster": 0.71, "HSE06-D3(BJ)": 0.69, "rev-vdW-DF2": 0.58, "RPBE": 1.05, "ωB97M-V": 0.6}], "agreement": {"margin": 0.03, "all methods but CCSD(T) on a cluster and RPBE": {"on_each_member's_sign": {"agree": 2, "disagree": 0}, "on_each_pair's_order": {"agree": 1, "disagree": 0}}, "all methods": {"on_each_member's_sign": {"agree": 2, "disagree": 0}, "on_each_pair's_order": {"agree": 1, "disagree": 0}}, "HSE06-D3(BJ) against r²SCAN+rVV10": {"on_each_member's_sign": {"agree": 2, "disagree": 0}, "on_each_pair's_order": {"agree": 1, "disagree": 0}, "mean_difference": 0.205, "mean_absolute_difference_as_percent_of_the_mean_size": 25.8, "mean_absolute_difference_in_changes_between_members_as_percent_of_their_mean_size": 5.1}, "rev-vdW-DF2 against r²SCAN+rVV10": {"on_each_member's_sign": {"agree": 2, "disagree": 0}, "on_each_pair's_order": {"agree": 1, "disagree": 0}, "mean_difference": 0.055, "mean_absolute_difference_as_percent_of_the_mean_size": 6.9, "mean_absolute_difference_in_changes_between_members_as_percent_of_their_mean_size": 8.5}, "ωB97M-V against r²SCAN+rVV10": {"on_each_member's_sign": {"agree": 2, "disagree": 0}, "on_each_pair's_order": {"agree": 1, "disagree": 0}, "mean_difference": 0.085, "mean_absolute_difference_as_percent_of_the_mean_size": 10.7, "mean_absolute_difference_in_changes_between_members_as_percent_of_their_mean_size": 5.1}, "CCSD(T) on a cluster against r²SCAN+rVV10": {"on_each_member's_sign": {"agree": 2, "disagree": 0}, "on_each_pair's_order": {"agree": 1, "disagree": 0}, "mean_difference": 0.21, "mean_absolute_difference_as_percent_of_the_mean_size": 26.4, "mean_absolute_difference_in_changes_between_members_as_percent_of_their_mean_size": 0.0}, "RPBE against r²SCAN+rVV10": {"on_each_member's_sign": {"agree": 2, "disagree": 0}, "on_each_pair's_order": {"agree": 1, "disagree": 0}, "mean_difference": 0.635, "mean_absolute_difference_as_percent_of_the_mean_size": 79.9, "mean_absolute_difference_in_changes_between_members_as_percent_of_their_mean_size": 28.8}}}, {"quantity": "the adsorption energy, in eV", "methods_and_checks": ["Plane-wave PAW DFT on slabs in the DFT code, with no zero-point terms. A learned potential proposed the structures, r²SCAN+rVV10 converged them, and any other method is a single point on those. Where 17 saddles from the same search were set against experiments, mostly for small molecules on silicon and metals, r²SCAN+rVV10's energy from the gas was off by 0.38 eV on average (70% of their mean size), and too low in 16. Against seven measured activation energies of eliminations from silanes, halodisilanes and germanes in the gas, r²SCAN+rVV10 with zero-point terms was off by 0.18 eV on average (8%), and missed our mark on the changes between like reactions (0.28 eV off, or about 100% of their mean size). On those molecules ωB97M-V (7%) and CCSD(T) (5%) met our marks. The highest step of one atom's removal didn't predict the measured activation energies of eight whole etches of Si and SiO₂, and missed our mark. Three of those, all by halogens or their atoms, had a stage for which no path to a stable product was found, and the other five were off by 0.8 eV on average (about 80%). RPBE has no dispersion term, so can put a state that dispersion binds, as it does a large adsorbed molecule, far too high. The methods' agreement is therefore also counted without it. A value “on a cluster” is a hybrid's on the slab, corrected to the named method on a cluster that is cut from it, and so isn't independent of that hybrid's."], "members": [{"member": "(NH₂)", "note": "Its own record lists a doubt.", "r²SCAN+rVV10": -0.8, "CCSD(T) on a cluster": -0.64, "HSE06-D3(BJ)": -0.72, "rev-vdW-DF2": -0.73, "RPBE": -0.5, "ωB97M-V": -0.68}, {"member": "F", "note": "Its own record lists a doubt.", "r²SCAN+rVV10": -0.82, "CCSD(T) on a cluster": -0.64, "HSE06-D3(BJ)": -0.71, "rev-vdW-DF2": -0.74, "RPBE": -0.4, "ωB97M-V": -0.66}], "agreement": {"margin": 0.03, "all methods but CCSD(T) on a cluster and RPBE": {"on_each_member's_sign": {"agree": 2, "disagree": 0}, "on_each_pair's_order": {"agree": 0, "disagree": 0, "too_close_to_tell": 1}}, "all methods": {"on_each_member's_sign": {"agree": 2, "disagree": 0}, "on_each_pair's_order": {"agree": 0, "disagree": 0, "too_close_to_tell": 1}}, "HSE06-D3(BJ) against r²SCAN+rVV10": {"on_each_member's_sign": {"agree": 2, "disagree": 0}, "on_each_pair's_order": {"agree": 0, "disagree": 0, "too_close_to_tell": 1}, "mean_difference": 0.095, "mean_absolute_difference_as_percent_of_the_mean_size": 11.7, "mean_absolute_difference_in_changes_between_members_as_percent_of_their_mean_size": null}, "rev-vdW-DF2 against r²SCAN+rVV10": {"on_each_member's_sign": {"agree": 2, "disagree": 0}, "on_each_pair's_order": {"agree": 0, "disagree": 0, "too_close_to_tell": 1}, "mean_difference": 0.075, "mean_absolute_difference_as_percent_of_the_mean_size": 9.3, "mean_absolute_difference_in_changes_between_members_as_percent_of_their_mean_size": null}, "ωB97M-V against r²SCAN+rVV10": {"on_each_member's_sign": {"agree": 2, "disagree": 0}, "on_each_pair's_order": {"agree": 0, "disagree": 0, "too_close_to_tell": 1}, "mean_difference": 0.14, "mean_absolute_difference_as_percent_of_the_mean_size": 17.3, "mean_absolute_difference_in_changes_between_members_as_percent_of_their_mean_size": null}, "CCSD(T) on a cluster against r²SCAN+rVV10": {"on_each_member's_sign": {"agree": 2, "disagree": 0}, "on_each_pair's_order": {"agree": 0, "disagree": 0, "too_close_to_tell": 1}, "mean_difference": 0.17, "mean_absolute_difference_as_percent_of_the_mean_size": 21.0, "mean_absolute_difference_in_changes_between_members_as_percent_of_their_mean_size": null}, "RPBE against r²SCAN+rVV10": {"on_each_member's_sign": {"agree": 2, "disagree": 0}, "on_each_pair's_order": {"agree": 0, "disagree": 0, "too_close_to_tell": 1}, "mean_difference": 0.36, "mean_absolute_difference_as_percent_of_the_mean_size": 44.4, "mean_absolute_difference_in_changes_between_members_as_percent_of_their_mean_size": null}}}, {"quantity": "the reaction energy, in eV", "methods_and_checks": ["Plane-wave PAW DFT on slabs in the DFT code, with no zero-point terms. A learned potential proposed the structures, r²SCAN+rVV10 converged them, and any other method is a single point on those. Where 17 saddles from the same search were set against experiments, mostly for small molecules on silicon and metals, r²SCAN+rVV10's energy from the gas was off by 0.38 eV on average (70% of their mean size), and too low in 16. Against seven measured activation energies of eliminations from silanes, halodisilanes and germanes in the gas, r²SCAN+rVV10 with zero-point terms was off by 0.18 eV on average (8%), and missed our mark on the changes between like reactions (0.28 eV off, or about 100% of their mean size). On those molecules ωB97M-V (7%) and CCSD(T) (5%) met our marks. The highest step of one atom's removal didn't predict the measured activation energies of eight whole etches of Si and SiO₂, and missed our mark. Three of those, all by halogens or their atoms, had a stage for which no path to a stable product was found, and the other five were off by 0.8 eV on average (about 80%). RPBE has no dispersion term, so can put a state that dispersion binds, as it does a large adsorbed molecule, far too high. The methods' agreement is therefore also counted without it. A value “on a cluster” is a hybrid's on the slab, corrected to the named method on a cluster that is cut from it, and so isn't independent of that hybrid's."], "members": [{"member": "(NH₂)", "note": "Its own record lists a doubt. It's to the lowest product found. The path's own is -0.11 eV in r²SCAN+rVV10.", "r²SCAN+rVV10": -0.41, "CCSD(T) on a cluster": -0.22, "HSE06-D3(BJ)": -0.21, "rev-vdW-DF2": -0.27, "RPBE": 0.04, "ωB97M-V": -0.28}, {"member": "F", "note": "Its own record lists a doubt. It's to the lowest product found, which is at another bond or site than the path. The path's own is +0.01 eV in r²SCAN+rVV10. ", "r²SCAN+rVV10": -0.34, "CCSD(T) on a cluster": -0.2, "HSE06-D3(BJ)": -0.13, "rev-vdW-DF2": -0.18, "RPBE": 0.13, "ωB97M-V": -0.24}], "agreement": {"margin": 0.03, "all methods but CCSD(T) on a cluster and RPBE": {"on_each_member's_sign": {"agree": 2, "disagree": 0}, "on_each_pair's_order": {"agree": 1, "disagree": 0}}, "all methods": {"on_each_member's_sign": {"agree": 0, "disagree": 2}, "on_each_pair's_order": {"agree": 0, "disagree": 0, "too_close_to_tell": 1}}, "HSE06-D3(BJ) against r²SCAN+rVV10": {"on_each_member's_sign": {"agree": 2, "disagree": 0}, "on_each_pair's_order": {"agree": 1, "disagree": 0}, "mean_difference": 0.205, "mean_absolute_difference_as_percent_of_the_mean_size": 54.7, "mean_absolute_difference_in_changes_between_members_as_percent_of_their_mean_size": 14.3}, "rev-vdW-DF2 against r²SCAN+rVV10": {"on_each_member's_sign": {"agree": 2, "disagree": 0}, "on_each_pair's_order": {"agree": 1, "disagree": 0}, "mean_difference": 0.15, "mean_absolute_difference_as_percent_of_the_mean_size": 40.0, "mean_absolute_difference_in_changes_between_members_as_percent_of_their_mean_size": 28.6}, "ωB97M-V against r²SCAN+rVV10": {"on_each_member's_sign": {"agree": 2, "disagree": 0}, "on_each_pair's_order": {"agree": 1, "disagree": 0}, "mean_difference": 0.115, "mean_absolute_difference_as_percent_of_the_mean_size": 30.7, "mean_absolute_difference_in_changes_between_members_as_percent_of_their_mean_size": 42.9}, "CCSD(T) on a cluster against r²SCAN+rVV10": {"on_each_member's_sign": {"agree": 2, "disagree": 0}, "on_each_pair's_order": {"agree": 0, "disagree": 0, "too_close_to_tell": 1}, "mean_difference": 0.165, "mean_absolute_difference_as_percent_of_the_mean_size": 44.0, "mean_absolute_difference_in_changes_between_members_as_percent_of_their_mean_size": 71.4}, "RPBE against r²SCAN+rVV10": {"on_each_member's_sign": {"agree": 0, "disagree": 2}, "on_each_pair's_order": {"agree": 1, "disagree": 0}, "mean_difference": 0.46, "mean_absolute_difference_as_percent_of_the_mean_size": 122.7, "mean_absolute_difference_in_changes_between_members_as_percent_of_their_mean_size": 28.6}}}]}